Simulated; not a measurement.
{"formula": "MnPd5Cu4", "space_group": "P4/mmm", "property": "electric field gradients and quadrupole couplings", "method": {"name": "r²SCAN", "program": "dft", "known_error": "In our tests on 74 crystals, none a known magnet or with a U, 83 quadrupole couplings lay typically 10% from the measured ones, but small ones can be far off, and in four salts with nearly degenerate d orbitals Fe's Mössbauer splittings were mostly 1.6 to 3 times too large."}, "notes": ["The gradients are for atoms at rest. Vzz is the tensor's principal value of largest size. A coupling is the size of eQVzz/h, for the isotope's tabulated quadrupole moment Q (Stone, IAEA, INDC(NDS)-0833, 2021). A site's number counts its element's sites in the structure's order.", "The gradients are those of the magnetic state, whose order, uneven filling of the orbitals or slight distortion can give a site a gradient or an asymmetry that the structure's symmetry forbids. Where it makes a site's atoms differ, the largest is given. An NQR line leaves out the hyperfine field of that order, which would split it.", "The remaining notes are on the crystal's structure and ground state.", "r²SCAN can give a metal moments that are too large, or that the real one lacks, and can choose the wrong order."], "caution": "Some of these results are doubtful; see the notes after them.", "values": {"sites": {"Mn": {"Vzz_1e21_V_per_m2": -0.4, "asymmetry": 0.0, "isotope": "55Mn", "quadrupole_coupling_size_MHz": 3.23, "highest_NQR_line_MHz": 0.968}, "Pd1": {"Vzz_1e21_V_per_m2": null}, "Pd2": {"Vzz_1e21_V_per_m2": null}, "Pd3": {"Vzz_1e21_V_per_m2": null}, "Cu1": {"Vzz_1e21_V_per_m2": 0.54, "asymmetry": 0.0, "Vzz_axis": "along c", "isotope": "63Cu", "quadrupole_coupling_size_MHz": 2.9, "highest_NQR_line_MHz": 1.45}, "Cu2": {"Vzz_1e21_V_per_m2": 0.05, "asymmetry": 0.0, "Vzz_axis": "along c", "isotope": "63Cu", "quadrupole_coupling_size_MHz": 0.262, "highest_NQR_line_MHz": 0.131}}}, "structure": {"cell": {"a": 3.009, "c": 14.95}, "sites": [["Mn", "1a", 0, 0, 0], ["Pd", "1d", 0.5, 0.5, 0.5], ["Pd", "2h", 0.5, 0.5, 0.1065], ["Pd", "2h", 0.5, 0.5, 0.3036], ["Cu", "2g", 0, 0, 0.2071], ["Cu", "2g", 0, 0, 0.4021]], "relaxed_in": "r²SCAN", "starting_structure": "a calculated one from the Alexandria database"}, "ground_state": {"method": "r²SCAN", "program": "dft", "energy_above_hull_meV_per_atom": 9, "magnetic_order": "antiferromagnetic"}, "notes_on_the_results": {"notes": ["In 10²¹ V/m², Vzz comes out as −0.27 (asymmetry 0.00) at Pd1, +0.36 (asymmetry 0.00) at Pd2 and +0.2 (asymmetry 0.00) at Pd3. That isn't given as a value, since it changes much with the k-points.", "At Cu1, a coarser mesh of k-points changes the gradient by 11%.", "At Cu2, a coarser mesh of k-points changes the gradient by 45%.", "By Löwdin's projections, Cu1's d orbitals hold 9.78 electrons, and dxy + dx²−y² − (dxz + dyz)/2 − dz² is +0.01, with z along the axis of Vzz; Cu2's d orbitals hold 9.77 electrons, and dxy + dx²−y² − (dxz + dyz)/2 − dz² is 0.00, with z along the axis of Vzz. These counts move charge from anions to cations, so they compare only between sites with like neighbours, and to about 0.03 electron. A positive imbalance makes Vzz more positive, but uneven p orbitals, which aren't counted, often outweigh it.", "At Mn, a coarser mesh of k-points may change the gradient by up to a quarter, or by 0.04 × 10²¹ V/m² where it is small."]}, "run_times": {"this_property": ["r²SCAN single point with electric field gradients, 2 runs (20 atoms, spin-polarised): 40 s (324 k-points) and 43 s (675 k-points) on 16 vCPUs (AMD EPYC).", "r²SCAN single point (20 atoms, 324 k-points, spin-polarised): 48 s on 16 vCPUs (AMD EPYC).", "Together these used 35 vCPU-minutes."]}}